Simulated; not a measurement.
{"series": "Core levels after adsorption of NbCl5 on hydroxylated crystalline oxides", "what_changes": "the oxide", "about": "These values are gathered from the members' own records, and the series may have further members that aren't given here. A pair of members is compared in the methods that have both. The methods disagree on it if two put it in opposite orders, each by more than any stated margin, and it's otherwise too close to tell if one is within that margin. Signs are counted likewise. A percentage is null where the mean size is within the margin. Agreement between methods doesn't show that they're right.", "quantities": [{"quantity": "Nb 3d5/2 binding energy from the clean face's vacuum level, in eV", "methods_and_checks": ["Plane-wave PAW DFT in VASP 6.6.1, as the difference of total energies with and without a core hole, corrected on a surface for the hole's periodic images. Each functional takes the same structure, which r²SCAN+rVV10 in our DFT code relaxed, mostly from a learned potential's proposal. Each element's binding energies are tied to one measured line, so the functionals' agreement on their size shows little, and it's their changes between members that test them. The runs have a frozen core, and on our test molecules r²SCAN's 2p shifts of Al, Si, P and S were on average 6 to 7% larger than all-electron PySCF's, by up to 0.6 eV, and some metals' were off by as large a share or more. A small shift whose initial- and final-state parts nearly cancel can be off by a larger one. A member with unlike atoms of an element gives the sort that its note names. Unless the quantity names an element, that atom can be of another element from one member to the next, as the one that binds comes first. Outside metals each face has its own zero, its vacuum level, so a change of binding energy between faces includes that of their potentials, and spectra wouldn't show it as it stands. Members can differ in their site and coverage, and their own records have the known errors."], "members": [{"member": "hydroxylated α-Al₂O₃(0001), with 15.3 bridging OH per nm²", "note": "3d5/2 of Nb in NbCl5, bonded to 5 Cl, and to O of the surface; its own record has a doubt; its sort is unchecked against measurements. Its energy was slow to settle, probably as electrons drifted into a level that the hole pulls down, so every functional's value may include some or all of that transfer. Its values, but for PBEsol's, are from a second start, which stops sooner, with less transfer of electrons, and where a transfer is real the first may be the better.", "HSE06": 212.27, "PBEsol": 211.43}, {"member": "α-cristobalite SiO₂(101) with 4.9 single silanols per nm²", "note": "3d5/2 of Nb in NbCl5, bonded to 5 Cl, and to O of the surface; its sort is unchecked against measurements", "r²SCAN": 213.93, "HSE06": 213.99, "PBEsol": 213.29}, {"member": "hydroxylated monoclinic HfO₂(-111), with 2.3 terminal OH and 2.3 bridging OH per nm²", "note": "3d5/2 of Nb in NbCl5, bonded to 5 Cl, and to O of the surface; its own record has a doubt; its sort is unchecked against measurements. Its energy was slow to settle, probably as electrons drifted into a level that the hole pulls down, so every functional's value may include some or all of that transfer.", "r²SCAN": 212.74, "HSE06": 212.9, "PBEsol": 212.11}]}, {"quantity": "shift from free NbCl5's Nb bonded to 5 Cl, in eV", "methods_and_checks": ["Plane-wave PAW DFT in VASP 6.6.1, as the difference of total energies with and without a core hole, corrected on a surface for the hole's periodic images. Each functional takes the same structure, which r²SCAN+rVV10 in our DFT code relaxed, mostly from a learned potential's proposal. Each element's binding energies are tied to one measured line, so the functionals' agreement on their size shows little, and it's their changes between members that test them. The runs have a frozen core, and on our test molecules r²SCAN's 2p shifts of Al, Si, P and S were on average 6 to 7% larger than all-electron PySCF's, by up to 0.6 eV, and some metals' were off by as large a share or more. A small shift whose initial- and final-state parts nearly cancel can be off by a larger one. A member with unlike atoms of an element gives the sort that its note names. Unless the quantity names an element, that atom can be of another element from one member to the next, as the one that binds comes first. Outside metals each face has its own zero, its vacuum level, so a change of binding energy between faces includes that of their potentials, and spectra wouldn't show it as it stands. Members can differ in their site and coverage, and their own records have the known errors."], "members": [{"member": "hydroxylated α-Al₂O₃(0001), with 15.3 bridging OH per nm²", "note": "3d5/2 of Nb in NbCl5, bonded to 5 Cl, and to O of the surface; counted from free NbCl5's Nb bonded to 5 Cl; its own record has a doubt; its sort is unchecked against measurements. Its energy was slow to settle, probably as electrons drifted into a level that the hole pulls down, so every functional's value may include some or all of that transfer. Its values, but for PBEsol's, are from a second start, which stops sooner, with less transfer of electrons, and where a transfer is real the first may be the better.", "HSE06": -2.44, "PBEsol": -2.7}, {"member": "α-cristobalite SiO₂(101) with 4.9 single silanols per nm²", "note": "3d5/2 of Nb in NbCl5, bonded to 5 Cl, and to O of the surface; counted from free NbCl5's Nb bonded to 5 Cl; its sort is unchecked against measurements", "r²SCAN": -0.78, "HSE06": -0.73, "PBEsol": -0.85}, {"member": "hydroxylated monoclinic HfO₂(-111), with 2.3 terminal OH and 2.3 bridging OH per nm²", "note": "3d5/2 of Nb in NbCl5, bonded to 5 Cl, and to O of the surface; counted from free NbCl5's Nb bonded to 5 Cl; its own record has a doubt; its sort is unchecked against measurements. Its energy was slow to settle, probably as electrons drifted into a level that the hole pulls down, so every functional's value may include some or all of that transfer.", "r²SCAN": -1.97, "HSE06": -1.81, "PBEsol": -2.02}]}, {"quantity": "Cl 2p3/2 binding energy from the clean face's vacuum level, in eV", "methods_and_checks": ["Plane-wave PAW DFT in VASP 6.6.1, as the difference of total energies with and without a core hole, corrected on a surface for the hole's periodic images. Each functional takes the same structure, which r²SCAN+rVV10 in our DFT code relaxed, mostly from a learned potential's proposal. Each element's binding energies are tied to one measured line, so the functionals' agreement on their size shows little, and it's their changes between members that test them. The runs have a frozen core, and on our test molecules r²SCAN's 2p shifts of Al, Si, P and S were on average 6 to 7% larger than all-electron PySCF's, by up to 0.6 eV, and some metals' were off by as large a share or more. A small shift whose initial- and final-state parts nearly cancel can be off by a larger one. A member with unlike atoms of an element gives the sort that its note names. Unless the quantity names an element, that atom can be of another element from one member to the next, as the one that binds comes first. Outside metals each face has its own zero, its vacuum level, so a change of binding energy between faces includes that of their potentials, and spectra wouldn't show it as it stands. Members can differ in their site and coverage, and their own records have the known errors."], "members": [{"member": "hydroxylated α-Al₂O₃(0001), with 15.3 bridging OH per nm²", "note": "2p3/2 of Cl in NbCl5, bonded to Nb; its own record has a doubt; its sort is unchecked against measurements", "r²SCAN": 203.1, "HSE06": 203.14, "PBEsol": 203.11}, {"member": "α-cristobalite SiO₂(101) with 4.9 single silanols per nm²", "note": "2p3/2 of Cl in NbCl5, bonded to Nb; the mean of 4 at 204.67 and 1 at 205.29 in r²SCAN; its sort is unchecked against measurements", "r²SCAN": 204.79, "HSE06": 204.84, "PBEsol": 204.77}, {"member": "hydroxylated monoclinic HfO₂(-111), with 2.3 terminal OH and 2.3 bridging OH per nm²", "note": "2p3/2 of Cl in NbCl5, bonded to Nb, and to Hf of the surface; the mean of 1 at 203.68 and 1 at 204.07 in r²SCAN; its sort is unchecked against measurements", "r²SCAN": 203.87, "HSE06": 203.92, "PBEsol": 203.86}], "agreement": {"margin": 0.1, "all methods": {"on_each_member's_sign": {"agree": 3, "disagree": 0}, "on_each_pair's_order": {"agree": 3, "disagree": 0}}, "HSE06 against r²SCAN": {"on_each_member's_sign": {"agree": 3, "disagree": 0}, "on_each_pair's_order": {"agree": 3, "disagree": 0}, "mean_difference": 0.0467, "mean_absolute_difference_as_percent_of_the_mean_size": 0.0, "mean_absolute_difference_in_changes_between_members_as_percent_of_their_mean_size": 0.6}, "PBEsol against r²SCAN": {"on_each_member's_sign": {"agree": 3, "disagree": 0}, "on_each_pair's_order": {"agree": 3, "disagree": 0}, "mean_difference": -0.00667, "mean_absolute_difference_as_percent_of_the_mean_size": 0.0, "mean_absolute_difference_in_changes_between_members_as_percent_of_their_mean_size": 1.8}}}, {"quantity": "shift from free NbCl5's Cl bonded to Nb, in eV", "methods_and_checks": ["Plane-wave PAW DFT in VASP 6.6.1, as the difference of total energies with and without a core hole, corrected on a surface for the hole's periodic images. Each functional takes the same structure, which r²SCAN+rVV10 in our DFT code relaxed, mostly from a learned potential's proposal. Each element's binding energies are tied to one measured line, so the functionals' agreement on their size shows little, and it's their changes between members that test them. The runs have a frozen core, and on our test molecules r²SCAN's 2p shifts of Al, Si, P and S were on average 6 to 7% larger than all-electron PySCF's, by up to 0.6 eV, and some metals' were off by as large a share or more. A small shift whose initial- and final-state parts nearly cancel can be off by a larger one. A member with unlike atoms of an element gives the sort that its note names. Unless the quantity names an element, that atom can be of another element from one member to the next, as the one that binds comes first. Outside metals each face has its own zero, its vacuum level, so a change of binding energy between faces includes that of their potentials, and spectra wouldn't show it as it stands. Members can differ in their site and coverage, and their own records have the known errors."], "members": [{"member": "hydroxylated α-Al₂O₃(0001), with 15.3 bridging OH per nm²", "note": "2p3/2 of Cl in NbCl5, bonded to Nb; counted from free NbCl5's Cl bonded to Nb (the mean of 5 such atoms, at 205.83 eV in r²SCAN, which lie from 205.43 to 206.10); its own record has a doubt; its sort is unchecked against measurements", "r²SCAN": -2.73, "HSE06": -2.74, "PBEsol": -2.73}, {"member": "α-cristobalite SiO₂(101) with 4.9 single silanols per nm²", "note": "2p3/2 of Cl in NbCl5, bonded to Nb; the mean of 4 at -1.16 and 1 at -0.54 in r²SCAN; counted from free NbCl5's Cl bonded to Nb (the mean of 5 such atoms, at 205.83 eV in r²SCAN, which lie from 205.43 to 206.10); its sort is unchecked against measurements", "r²SCAN": -1.04, "HSE06": -1.04, "PBEsol": -1.07}, {"member": "hydroxylated monoclinic HfO₂(-111), with 2.3 terminal OH and 2.3 bridging OH per nm²", "note": "2p3/2 of Cl in NbCl5, bonded to Nb, and to Hf of the surface; the mean of 1 at -2.15 and 1 at -1.76 in r²SCAN; counted from free NbCl5's Cl bonded to Nb (the mean of 5 such atoms, at 205.83 eV in r²SCAN, which lie from 205.43 to 206.10); its sort is unchecked against measurements", "r²SCAN": -1.96, "HSE06": -1.96, "PBEsol": -1.97}], "agreement": {"margin": 0.1, "all methods": {"on_each_member's_sign": {"agree": 3, "disagree": 0}, "on_each_pair's_order": {"agree": 3, "disagree": 0}}, "HSE06 against r²SCAN": {"on_each_member's_sign": {"agree": 3, "disagree": 0}, "on_each_pair's_order": {"agree": 3, "disagree": 0}, "mean_difference": -0.00333, "mean_absolute_difference_as_percent_of_the_mean_size": 0.2, "mean_absolute_difference_in_changes_between_members_as_percent_of_their_mean_size": 0.6}, "PBEsol against r²SCAN": {"on_each_member's_sign": {"agree": 3, "disagree": 0}, "on_each_pair's_order": {"agree": 3, "disagree": 0}, "mean_difference": -0.0133, "mean_absolute_difference_as_percent_of_the_mean_size": 0.7, "mean_absolute_difference_in_changes_between_members_as_percent_of_their_mean_size": 1.8}}}, {"quantity": "shift from the substrate's own line, of a surface atom that the species has changed, in eV", "methods_and_checks": ["Plane-wave PAW DFT in VASP 6.6.1, as the difference of total energies with and without a core hole, corrected on a surface for the hole's periodic images. Each functional takes the same structure, which r²SCAN+rVV10 in our DFT code relaxed, mostly from a learned potential's proposal. Each element's binding energies are tied to one measured line, so the functionals' agreement on their size shows little, and it's their changes between members that test them. The runs have a frozen core, and on our test molecules r²SCAN's 2p shifts of Al, Si, P and S were on average 6 to 7% larger than all-electron PySCF's, by up to 0.6 eV, and some metals' were off by as large a share or more. A small shift whose initial- and final-state parts nearly cancel can be off by a larger one. A member with unlike atoms of an element gives the sort that its note names. Unless the quantity names an element, that atom can be of another element from one member to the next, as the one that binds comes first. Outside metals each face has its own zero, its vacuum level, so a change of binding energy between faces includes that of their potentials, and spectra wouldn't show it as it stands. Members can differ in their site and coverage, and their own records have the known errors."], "members": [{"member": "hydroxylated α-Al₂O₃(0001), with 15.3 bridging OH per nm²", "note": "1s of surface O bonded to H and Al, and to Nb of the species; its own record has a doubt; its sort is unchecked against measurements", "r²SCAN": 1.51, "HSE06": 1.56, "PBEsol": 1.38}, {"member": "α-cristobalite SiO₂(101) with 4.9 single silanols per nm²", "note": "1s of surface O bonded to H and Si, and to Nb of the species; its sort is unchecked against measurements", "r²SCAN": 1.09, "HSE06": 1.14, "PBEsol": 1.0}, {"member": "hydroxylated monoclinic HfO₂(-111), with 2.3 terminal OH and 2.3 bridging OH per nm²", "note": "4f7/2 of surface Hf bonded to 6 O, and to Cl of the species; its sort is unchecked against measurements", "r²SCAN": 0.19, "HSE06": 0.22, "PBEsol": 0.16}], "agreement": {"margin": 0.1, "all methods": {"on_each_member's_sign": {"agree": 3, "disagree": 0}, "on_each_pair's_order": {"agree": 3, "disagree": 0}}, "HSE06 against r²SCAN": {"on_each_member's_sign": {"agree": 3, "disagree": 0}, "on_each_pair's_order": {"agree": 3, "disagree": 0}, "mean_difference": 0.0433, "mean_absolute_difference_as_percent_of_the_mean_size": 4.7, "mean_absolute_difference_in_changes_between_members_as_percent_of_their_mean_size": 1.5}, "PBEsol against r²SCAN": {"on_each_member's_sign": {"agree": 3, "disagree": 0}, "on_each_pair's_order": {"agree": 3, "disagree": 0}, "mean_difference": -0.0833, "mean_absolute_difference_as_percent_of_the_mean_size": 9.0, "mean_absolute_difference_in_changes_between_members_as_percent_of_their_mean_size": 7.6}}}]}